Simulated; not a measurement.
{"formula": "Sr2SmSbO6", "space_group": "P2_1/c", "property": "point defect", "of": {"defect": "O vacancy", "site": ["O", "4e", 0.1845, 0.0268, 0.2691]}, "method": {"name": "r²SCAN supercell at one k-point, searched from several starting structures in PBEsol, corrected for its size, and set against HSE06's band edges", "program": "VASP 6.6.1, with our DFT code for the band edges and the permittivity, and pydefect 0.10.1 for the correction", "known_error": "Seven anion vacancies' levels were 0.6 eV from measured ones on average; formation energies were 0.5 eV off for Schottky and Frenkel pairs, nearly all in halides, and a like calculation of neutral oxygen vacancies was 0.8 eV off."}, "notes": ["Charges from +2 to 0 were calculated, in a supercell of 80 atoms whose images lie 11.7 Å apart. There, at one mean-value k-point, away from Γ, VASP relaxed nine defect structures with PBEsol, and then, with r²SCAN, the best at each charge that the defect held. A relaxation stops, often at its first step in the second functional, once it is predicted to gain under 4 meV more in the first or 8 meV in the second, and that gain is counted. One that runs out of steps may have up to 50 meV left. The size correction (after Kumagai and Oba) uses a static permittivity of 15.8 to 18.6 by axis. Of three sites it is on the one that is lowest at a charge of +2, by 0.01 and 0.08 eV in PBEsol. Its other charges were started only there, and on another site its levels may differ.", "The remaining notes are on the crystal's structure and ground state.", "Sm is calculated as trivalent, with its 4f electrons held in the core, so their moment and levels are left out. Its PAW file is pslibrary's, regenerated with an added f projector that was set by agreement with VASP.", "Sm's empty 4f level may really lie below the conduction band, and narrow the gap.", "The gap in r²SCAN is usually too narrow, unless a real 4f level lies inside it.", "The ground state's values with spin–orbit coupling are our DFT code's without it, plus the changes that VASP finds in r²SCAN, since our DFT code can't add it with our PAW files that hold 4f electrons in the core."], "caution": "Some of these results are doubtful; see the notes after them.", "values": {"host_band_gap_eV": 5.63, "stable_charges": [2, 1, 0], "further_charges_may_be_stable": true, "transition_levels": [{"charges": "+2/+1", "above_valence_band_eV": 2.8, "below_conduction_band_eV": 2.83}, {"charges": "+1/0", "above_valence_band_eV": 2.84, "below_conduction_band_eV": 2.79}], "formation_energy_with_fermi_level_at_valence_band_top_eV": {"+2": -3.88, "+1": -1.08, "0": 1.76}, "formation_energy_with_fermi_level_in_mid_gap_eV": 1.73, "growth_for_these_energies": {"favours_the_defect": "most", "chemical_potentials_from_elements_at_0_K_eV": {"O": -3.06}, "in_equilibrium_with": ["elemental Sb", "solid Sm₂O₃ from the Materials Project", "solid SrO from the Materials Project"]}, "opposite_growth": {"chemical_potentials_from_elements_at_0_K_eV": {"O": -1.1}, "in_equilibrium_with": ["O₂ gas at 1000 K and 1 bar"], "adds_to_formation_energy_eV": 1.96}, "unpaired_electrons": {"+2": 0, "+1": 1, "0": 0}, "capture_of_a_carrier": {"charge_before": 2, "captures": "electron", "zero_phonon_line_eV": 2.83, "relaxation_energy_eV": 1.4, "mean_phonon_energy_meV": 46, "huang_rhys_factor": 30.4, "classical_barrier_to_nonradiative_capture_eV": 0.36, "emission_peak_if_radiative_eV": 1.43, "emission_width_at_300_K_eV": 0.71}}, "structure": {"cell": {"a": 5.859, "b": 5.948, "c": 10.159, "beta": 124.89}, "sites": [["Sr", "4e", 0.2602, 0.0388, 0.7503], ["Sm", "2a", 0, 0, 0], ["Sb", "2d", 0.5, 0, 0.5], ["O", "4e", 0.1845, 0.0268, 0.2691], ["O", "4e", 0.2714, 0.6933, 0.0429], ["O", "4e", 0.3582, 0.2276, 0.0473]], "relaxed_in": "r²SCAN", "starting_structure": "a calculated one from the Materials Project"}, "ground_state": {"method": "r²SCAN", "program": "our DFT code", "energy_above_hull_meV_per_atom": 0, "magnetic_order_without_4f_moments": "none"}, "notes_on_the_results": {"notes": ["Aligned by the mean electrostatic potential, HSE06's valence-band top lies 0.80 eV below r²SCAN's, and its conduction-band bottom 0.21 eV above r²SCAN's, whose gap is 4.61 eV with the supercell's settings. These values leave out spin–orbit coupling, which hardly changes the ground state's gap. The 4f electrons of Sm are held in the core, so any band edge, level or trapping that they would bring is left out. Unless it is said below, a deep level stays put while those edges move, so its depth changes by that edge's shift.", "At a charge of +2, its nearest Sb (at first 2.00 Å away) moves about 0.2 Å outwards, and its nearest Sm (at first 2.30 Å away) moves about 0.2 Å outwards. At a charge of +1, with one unpaired electron and 84% of the atoms' spin on one Sb and four O, its nearest Sb (at first 2.00 Å away) moves by under 0.05 Å on average, and its nearest Sm (at first 2.30 Å away) moves about 0.15 Å outwards. At a charge of 0, its nearest Sb (at first 2.00 Å away) moves about 0.15 Å inwards, and its nearest Sm (at first 2.30 Å away) moves about 0.1 Å outwards.", "At a charge of +2 the defect can capture an electron from the conduction-band bottom, which frees 2.83 eV. The atoms then move, by 3.8 amu^½ Å in mass-weighted distance, and give 1.40 eV to phonons, so the emission peaks at 1.43 eV. Of that relaxation, 0.40 eV is the correction for the cell's size, mostly for the ions' polarisation beyond it. The motion and its forces are only those within the cell. By the forces that set off that motion, the phonons' mean energy is 46 meV, and so the Huang–Rhys factor is 30. That makes the band 0.60 eV wide at half its height in the cold, and 0.71 eV at 300 K. The two states' parabolas cross 0.36 eV up, which is the classical barrier to capture without light. Any error in HSE06's gap passes into these energies. Stiff modes rule the phonons' mean energy, so the Huang–Rhys factor is a lower bound. The electron is taken from its band's edge, though by this method it first traps itself in this crystal, by 0.70 eV, which would lower the zero-phonon line by as much. In our tests in GaN, this method's emission peaks were 0.15 to 0.9 eV too low.", "No run was made at a negative charge, since the search stops where PBEsol shows no level of the defect's own for more electrons, so such a state isn't ruled out.", "O₂ is taken as no richer than at 1000 K and 1 bar, and all else is at 0 K. With the Fermi level less than 1.94 eV above the valence-band top its energy is below zero, so it would form until it had pushed the Fermi level back.", "The charge +1 is stable by only 0.02 eV, which is within this method's error, so it may not be stable at all. HSE06 often makes so wide a gap too narrow, by a few tenths of an eV or, in the widest, by over 2 eV, so levels may lie further from one edge or both than is given, and one just inside the true gap may be missed. The edges' error also passes into the formation energies of charged states, and of those with a shallow or localised carrier.", "The remaining notes are on the crystal's structure and ground state.", "Learned potentials relaxed some other structures of this formula and put them higher, and DFT didn't calculate them, so one may still be lower."]}, "run_times": {"this_property": ["Our DFT code, r²SCAN single point (20 atoms, 36 k-points): 9 s on 4 vCPUs (Intel Xeon).", "Our DFT code, HSE06 single point with band energies (20 atoms, 24 k-points, bands at 3 k-points): 2.2 min on 16 vCPUs (Intel Xeon).", "Our DFT code, r²SCAN single point with band energies (20 atoms, 64 k-points, bands at 4 k-points): 31 s on 4 vCPUs (Intel Xeon).", "Our DFT code, r²SCAN DFPT Γ-point phonons, permittivity and Born charges with their ground state (20 atoms, 36 k-points, 144-point k-mesh for the field's response in a reduced basis): 7.5 min on 16 vCPUs (AMD EPYC).", "pydefect, finite-size charge corrections, 10 runs: 2 to 3 s each on 4 vCPUs, summing to 21 s.", "Its runs, timed or not, include those on the perfect crystal, and any on an element, but not those behind its hull of competing phases."]}}